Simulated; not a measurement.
{"formula": "Ba3PdSn2O9", "space_group": "P-3m1", "property": "lattice thermal conductivity", "of": {"temperature_K": 300}, "method": {"name": "the phonons' Boltzmann equation with three-phonon, four-phonon and isotope scattering, and wave-like tunnelling between branches, on forces from r²SCAN", "program": "The DFT code, phono3py 4.13 and FourPhonon 1.3, with our own scripts for the force constants", "known_error": "In our test of r²SCAN near 300 K on 7 crystals with such strongly damped phonons, it was typically a factor of 1.4 from the measured value, and mostly too low."}, "notes": ["The crystal is taken as perfectly ordered, and any mixing of its elements on one kind of site, as in a solid solution, would usually lower the conductivity, and greatly if their masses differ widely.", "The conductivity is a mean over directions, for the perfect lattice as it is at 0 K, whether or not that survives to this temperature.", "The force constants were fitted to the forces in 84 randomly displaced supercells, with Born charges found by perturbation theory with r²SCAN.", "The strongest bonds set the cubic forces' share, which says little of a loosely held atom.", "The carriers' medians are weighted by the heat that each mode carries, and that of the free path needn't be the product of the other two. These medians follow whichever modes still carry the heat, so more scattering can raise them.", "Branches are counted from the lowest at each wavevector.", "The phonons' mesh has 567 wavevectors, and a listed mode's share of the heat is that of all its equivalent wavevectors together. The modes nearest Γ also stand for the longer waves that the mesh misses, so their shares, and those of the lowest frequencies, depend on the mesh. The four-phonon rates are sampled at random, so the lifetime and share of a mode that is scattered mostly that way can be far off.", "Tunnelling between branches is in the conductivity, and is left out of the shares of the heat and of the medians.", "An element's sites are numbered in the order in which the structure lists them.", "Wavevectors q are in the reciprocal axes of the conventional cell.", "The values leave out spin–orbit coupling.", "The remaining notes are on the crystal's structure and ground state.", "The gap of an oxide of Zn, Cd, In or tetravalent Sn in r²SCAN is often half the real one."], "caution": "Some of these results are doubtful; see the notes after them.", "structure": {"cell": {"a": 5.794, "c": 7.095}, "sites": [["Ba", "1a", 0, 0, 0], ["Ba", "2d", "1/3", "2/3", 0.3405], ["Pd", "1b", 0, 0, 0.5], ["Sn", "2d", "1/3", "2/3", 0.8332], ["O", "3e", 0.5, 0, 0], ["O", "6i", 0.1651, 0.8349, 0.6661]], "relaxed_in": "r²SCAN", "starting_structure": "a calculated one from the Alexandria database"}, "values": {"conductivity_W_per_m_K": 2.7, "conductivity_by_axis_W_per_m_K": {"a": 2.9, "b": 2.9, "c": 2.1}, "isotopically_pure_conductivity_W_per_m_K": 2.7, "conductivity_in_100_nm_grains_W_per_m_K": 2.4, "conductivity_by_axis_within_one_100_nm_grain_W_per_m_K": {"a": 2.6, "b": 2.6, "c": 2.0}, "frequency_below_which_heat_is_carried_in_100_nm_grains_cm-1": {"50%": 101, "90%": 473}, "percent_of_heat_by_the_lowest_three_branches_in_100_nm_grains": 44, "lattice_thermal_diffusivity_mm2_per_s": 1.1, "isochoric_heat_capacity_MJ_per_m3_K": 2.52, "heat_carriers": {"median_free_path_nm": 3.6, "median_speed_km_per_s": 3.0, "median_lifetime_ps": 1.6, "percent_of_heat_capacity_that_carries_half_the_heat": 2.9}, "frequency_below_which_heat_is_carried_cm-1": {"50%": 86, "90%": 331}, "percent_of_heat_by_frequency_cm-1": {"0 to 100": 55, "100 to 200": 25, "200 to 300": 9, "300 to 400": 2, "400 to 500": 1, "500 to 600": 6, "over 600": 1}, "percent_of_heat_by_branch": {"1": 18, "2": 18, "3": 15, "4": 2, "5": 2, "6": 2, "7 to 45": 44}, "modes_that_carry_the_most_heat": [{"branch": 3, "at": "q = (1/9, 0, 0)", "equivalent_wavevectors": 6, "frequency_cm-1": 45, "speed_km_per_s": 6.0, "lifetime_ps": 11, "percent_of_heat": 7.7}, {"branch": 2, "at": "q = (1/9, 0, 0)", "equivalent_wavevectors": 6, "frequency_cm-1": 27, "speed_km_per_s": 3.5, "lifetime_ps": 12, "percent_of_heat": 2.9}, {"branch": 1, "at": "q = (1/9, 0, 0)", "equivalent_wavevectors": 6, "frequency_cm-1": 27, "speed_km_per_s": 3.5, "lifetime_ps": 12, "percent_of_heat": 2.9}, {"branch": 3, "at": "q = (1/9, 1/9, 0)", "equivalent_wavevectors": 6, "frequency_cm-1": 76, "speed_km_per_s": 5.2, "lifetime_ps": 5.4, "percent_of_heat": 2.1}, {"branch": 1, "at": "q = (0, 1/9, 1/7)", "equivalent_wavevectors": 6, "frequency_cm-1": 35, "speed_km_per_s": 3.4, "lifetime_ps": 11, "percent_of_heat": 2.1}, {"branch": 2, "at": "q = (0, 1/9, 1/7)", "equivalent_wavevectors": 6, "frequency_cm-1": 35, "speed_km_per_s": 3.4, "lifetime_ps": 9.5, "percent_of_heat": 1.8}, {"branch": 1, "at": "q = (1/9, 0, 1/7)", "equivalent_wavevectors": 6, "frequency_cm-1": 35, "speed_km_per_s": 3.4, "lifetime_ps": 7.0, "percent_of_heat": 1.4}, {"branch": 1, "at": "q = (1/9, 1/9, 1/7)", "equivalent_wavevectors": 12, "frequency_cm-1": 50, "speed_km_per_s": 3.1, "lifetime_ps": 5.0, "percent_of_heat": 1.4}], "heat_capacity_weighted_anharmonic_linewidth_percent_of_frequency": 5.1, "cubic_forces_at_classical_thermal_displacements_percent_of_harmonic": 17, "four_phonon_percent_of_heat_carrying_phonons_scattering": 19, "tunnelling_percent_of_conductivity": 24}, "ground_state": {"method": "r²SCAN", "program": "dft", "energy_above_hull_meV_per_atom": 57, "magnetic_order": "none"}, "notes_on_the_results": {"notes": ["The conductivity would be 34% higher without four-phonon scattering, and 3% lower in the relaxation-time approximation.", "Our own correction for the longest sound waves, which phono3py's mesh samples poorly, gives 8% of the conductivity.", "The grains' walls are taken to scatter every phonon. The conductivity in grains includes 0.63 W/(m K) of tunnelling, which was calculated again with the walls' scattering added to the modes' widths. The values by axis within one grain include tunnelling.", "Tunnelling isn't calculated again for the mean values without four-phonon scattering and with one isotope of each element, but is held at 0.63 W/(m K).", "By the fitted force constants, the lowest optical mode at Γ is 76 cm⁻¹, moving the atoms mostly perpendicular to c, with 100% of its kinetic energy on O (100% on O2); and the lowest mode of the waves that double the cell, at A, is 18 cm⁻¹, moving the atoms mostly perpendicular to c, with 100% of its kinetic energy on O (86% on O2 and 14% on O1). Under 40 cm⁻¹ the fit can be off by tens of cm⁻¹, and can hide a weak instability. A mode can be low because its atoms are heavy, so these shares needn't show which atom is held most loosely.", "At 300 K its phonons are strongly damped. Heat then also shifts their frequencies, which is left out, and can change the value by a third or more.", "In its harmonic spectrum, by frozen waves, a mode at Γ or on the zone's boundary is too soft, beside the calculation's noise, to be sure of its frequency or that it's real."]}, "run_times": {"this_property": ["Drawing of randomly displaced supercells: 2 s on 4 vCPUs (AMD EPYC).", "r²SCAN single point, 80 runs: from 8 s (60 atoms, 6 k-points) to 66 s (75 atoms, 18 k-points) on 16 vCPUs (Intel Xeon), summing to 35 min.", "r²SCAN single point, 8 runs (45 atoms): from 20 s (2×2×2 k-mesh) to 50 s (9 k-points) on 4 vCPUs (Intel Xeon), summing to 3.9 min.", "r²SCAN DFPT permittivity and Born charges with their ground state (15 atoms, 243 k-points, further k-points of its own for the field's response): 38 s on 16 vCPUs (Intel Xeon).", "phono3py and FourPhonon, phonon Boltzmann transport with three-phonon scattering and randomly sampled four-phonon processes, after a fit of force constants to given forces (15 atoms, 567 three-phonon q-points): 4.3 min on 16 vCPUs (AMD EPYC).", "Together these used 11 vCPU-hours."]}}